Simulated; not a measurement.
{"formula": "ZnFeP2O7", "space_group": "P2_1/c", "property": "Bader charges", "method": {"name": "r²SCAN+U (U = 2.5 eV on Fe), with Bader's analysis of the density", "program": "our DFT code", "known_error": "In our tests on over 100 crystals, our DFT code's and VASP's mean charges of an element differed by 0.01 e in the median, and by about 0.3 e at most, in perchlorates, where our DFT code's match a calculation with all the electrons."}, "notes": ["Sites are numbered by element in the order of the structure's list, and are given only where an element's atoms differ by 0.05 e or more.", "A Bader charge is not an oxidation state: in a salt it's usually smaller, and in an alloy it also counts how the atoms share the space.", "Our own script averages the atoms' charges, and gives any maximum of the density on a bond between two like atoms of a non-metal or metalloid to those atoms.", "The remaining notes are on the crystal's structure and ground state.", "In our tests on oxides, the gap in r²SCAN with a U missed measured ones by 0.5 eV on average, and was about as often too wide as too narrow.", "r²SCAN+U can choose the wrong magnetic order, or give one to a crystal that really has none."], "structure": {"cell": {"a": 7.001, "b": 8.431, "c": 9.014, "beta": 112.34}, "sites": [["Zn", "4e", 0.1968, 0.0587, 0.3166], ["Fe", "4e", 0.2655, 0.0669, 0.8901], ["P", "4e", 0.0317, 0.7236, 0.969], ["P", "4e", 0.4373, 0.7355, 0.2571], ["O", "4e", 0.0126, 0.0901, 0.6532], ["O", "4e", 0.0493, 0.6149, 0.3978], ["O", "4e", 0.1249, 0.2312, 0.4505], ["O", "4e", 0.2485, 0.6749, 0.1005], ["O", "4e", 0.3806, 0.2394, 0.2966], ["O", "4e", 0.3872, 0.6052, 0.8067], ["O", "4e", 0.4661, 0.6061, 0.3821]], "relaxed_in": "r²SCAN+U (U = 2.5 eV on Fe)", "starting_structure": "a calculated one from the Materials Project"}, "values": {"mean_charges_e": {"Zn": 1.46, "Fe": 1.57, "P": 3.89, "O": -1.54}, "charges_of_unlike_sites_e": {"O1": -1.53, "O2": -1.54, "O3": -1.53, "O4": -1.62, "O5": -1.53, "O6": -1.53, "O7": -1.54}, "mean_basin_volumes_Å3": {"Zn": 9.9, "Fe": 10.2, "P": 2.7, "O": 13.9}}, "ground_state": {"method": "r²SCAN+U", "program": "our DFT code", "energy_above_hull_meV_per_atom": 2, "magnetic_order": "antiferromagnetic"}, "run_times": {"this_property": ["Our DFT code, r²SCAN+U single point with Bader charges (44 atoms, 72 k-points, spin-polarised): 2.2 min on 16 vCPUs (Intel Xeon)."]}}